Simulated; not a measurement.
{"formula": "VAl", "space_group": "P2_1/m", "property": "magnetocrystalline anisotropy and orbital moments", "method": {"name": "r²SCAN with spin–orbit coupling, in the projected form, by second variation, summed by tetrahedra", "program": "dft", "known_error": "On 20 ferromagnetic metals in our tests, given their measured structures and orders, it had the measured easy direction for 16 and the anisotropy constant within a factor of two for 10, but another order can reverse its sign. r²SCAN has no unique form for spins that can tilt. On 60 random magnets with small cells, in the DFT code but with smearing, older PAW data and coarser k-meshes, the spin–orbit part in its multicollinear form, which we trust less, differed from the projected form's by a median of 21%, and had the other sign for 6. In the projected form, second variation came within 10% of self-consistent runs for 56 of the 58 of those that had both."}, "notes": ["The anisotropy is for 0 K, and includes the dipolar energy. We haven't tested the orbital moments against measurements.", "The remaining notes are on the crystal's structure and ground state.", "r²SCAN can give a metal moments that are too large, or that the real one lacks, and can choose the wrong order.", "r²SCAN's large moments on V made several metals' volumes over 5% too large in our tests."], "values": {"anisotropy_constant_MJ_per_m3": 0.027, "anisotropy_energy_meV_per_magnetic_atom": 0.0049, "easy_axis": "[−0.02 0 1]", "hard_axis": "[1 0 0.06]", "direction_is_clear_of_the_k_point_error": true, "orbital_moments_μB": {"spins along [−0.02 0 1]": {"V": -0.013}, "spins along b": {"V": -0.015}}}, "structure": {"cell": {"a": 2.762, "b": 4.434, "c": 4.803, "beta": 94.74}, "sites": [["V", "2e", 0.0767, 0.25, 0.3437], ["Al", "2e", 0.5115, 0.25, 0.8361]], "relaxed_in": "r²SCAN", "starting_structure": "a calculated one from the Alexandria database"}, "ground_state": {"method": "r²SCAN", "program": "dft", "energy_above_hull_meV_per_atom": 0, "magnetic_order": "antiferromagnetic"}, "notes_on_the_results": {"notes": ["In the calculated order, spins are opposed in all of the V–V pairs at 2.73 Å and in all at 2.76 Å. The real crystal's pattern can be another.", "Spin–orbit coupling is added to the collinear state by second variation. In r²SCAN the spin moments within atomic spheres are V ±1.75 μB.", "The easiest direction is [−0.02 0 1]. Spins along b cost 0.0049 meV per magnetic atom more, and along [1 0 0.06], the hardest, 0.0463. The barrier between the first two is K = 0.0267 MJ/m³, to within about 0.0001 from the k-points and how they are summed.", "In meV per magnetic atom, the energy along b less that along [−0.02 0 1] is made of −0.0013 from spin–orbit coupling in second variation with smearing, −0.0001 from removing the smearing and +0.0063 from the dipolar fields between the atoms (without a sample's shape). Half the change in each element's spin–orbit energy is V −0.0007, Al −0.0007. That splits what two elements cause together equally between them, and would add up to the first part if second order were exact.", "Orbital moments are means over a site's atoms, projected on orthogonalised (Löwdin) atomic orbitals, in second variation, and positive where parallel to the atom's spin.", "The dipolar part is summed over the spin density of the run without spin–orbit coupling. It leaves out each atom's field on itself, taking an atom to be all the points that lie nearest to it. With touching spheres as the atoms, it would be +0.0082 meV per magnetic atom, in place of +0.0063.", "In its projected form, r²SCAN sees the spin density only along the direction that is being tested, so a tilt of the spins away from that direction has no exchange field.", "The finest k-mesh has 2,880 points. The directions' energies are summed on it by tetrahedra, which have no smearing but converge more slowly with the k-mesh. The density, the spin and orbital moments and the elements' shares have a Gaussian smearing of 0.1 eV. The PAW data and the cutoff, of 429 eV, are the defaults of the DFT code."]}, "run_times": {"this_property": ["r²SCAN single point (8 atoms, 360 k-points, spin-polarised): 16 s on 4 vCPUs (Intel Xeon).", "NumPy and SciPy, dipolar sum over the spin density: 2 s on 4 vCPUs (Intel Xeon).", "r²SCAN single point with force-theorem magnetic anisotropy, continued from the converged state (8 atoms, 360 k-points, 2,880-point k-mesh for the non-self-consistent bands, spin-polarised): 4.2 min on 4 vCPUs (Intel Xeon).", "Together these used 18 vCPU-minutes."]}}